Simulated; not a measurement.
{"formula": "NbFe3B2", "space_group": "Cmmm", "property": "electric field gradients and quadrupole couplings", "method": {"name": "r²SCAN", "program": "dft", "known_error": "In our tests on 74 crystals, none a known magnet or with a U, 83 quadrupole couplings lay typically 10% from the measured ones, but small ones can be far off, and in four salts with nearly degenerate d orbitals Fe's Mössbauer splittings were mostly 1.6 to 3 times too large."}, "notes": ["The gradients are for atoms at rest. Vzz is the tensor's principal value of largest size. A coupling is the size of eQVzz/h, for the isotope's tabulated quadrupole moment Q (Stone, IAEA, INDC(NDS)-0833, 2021). A site's number counts its element's sites in the structure's order.", "The gradients are those of the magnetic state, whose order, uneven filling of the orbitals or slight distortion can give a site a gradient or an asymmetry that the structure's symmetry forbids. Where it makes a site's atoms differ, the largest is given. An NQR line leaves out the hyperfine field of that order, which would split it.", "The remaining notes are on the crystal's structure and ground state.", "r²SCAN puts the magnetic metals Cr, Fe and Co too low in energy beside many of their compounds, so one that has been made can seem unstable, most of all where that element is among its competing phases.", "r²SCAN can give a metal moments that are too large, or that the real one lacks, and can choose the wrong order."], "caution": "Some of these results are doubtful; see the notes after them.", "values": {"sites": {"Nb": {"Vzz_1e21_V_per_m2": 5.95, "asymmetry": 0.68, "isotope": "93Nb", "quadrupole_coupling_size_MHz": 46.0, "highest_NQR_line_MHz": 7.38}, "Fe1": {"Vzz_1e21_V_per_m2": -0.56, "asymmetry": 0.91}, "Fe2": {"Vzz_1e21_V_per_m2": -5.61, "asymmetry": 0.23}, "B": {"Vzz_1e21_V_per_m2": -0.61, "asymmetry": 0.04, "Vzz_axis": "along c", "isotope": "11B", "quadrupole_coupling_size_MHz": 0.602, "highest_NQR_line_MHz": 0.301}}}, "structure": {"cell": {"a": 4.717, "b": 8.854, "c": 2.936}, "sites": [["Nb", "2a", 0, 0, 0], ["Fe", "2c", 0.5, 0, 0.5], ["Fe", "4f", 0.25, 0.25, 0.5], ["B", "4i", 0, 0.3448, 0]], "relaxed_in": "r²SCAN", "starting_structure": "a calculated one from the Alexandria database"}, "ground_state": {"method": "r²SCAN", "program": "dft", "energy_above_hull_meV_per_atom": 242, "magnetic_order": "ferrimagnetic"}, "notes_on_the_results": {"notes": ["By Löwdin's projections, B's p orbital along the axis of Vzz holds 0.96 electrons, and the two across it 0.93 each on average. These counts move charge from anions to cations, so they compare only between sites with like neighbours, and to about 0.03 electron. In our tests an imbalance of under 0.2 electron followed the gradient poorly.", "At Nb, Fe1 and Fe2, a coarser mesh of k-points may change the gradient by up to a quarter, or by 0.04 × 10²¹ V/m² where it is small.", "Where the asymmetry is near 1, Vzz's sign and axis say little.", "The remaining notes are on the crystal's structure and ground state.", "The crystal's relaxation began in space group P6/mmm with 6 atoms in the primitive cell, and didn't keep that symmetry.", "Against the structure on which the magnetic orders were first compared, the lowest one's relaxation strains the crystal by up to 5.6% and shifts atoms by up to 0.10 Å."]}, "run_times": {"this_property": ["r²SCAN single point with electric field gradients, 2 runs (6 atoms, spin-polarised): 32 s (3,000 k-points) and 76 s (6,480 k-points) on 16 vCPUs (Intel Xeon).", "r²SCAN single point (6 atoms, 1,800 k-points, spin-polarised): 25 s on 16 vCPUs (Intel Xeon).", "Together these used 35 vCPU-minutes."]}}